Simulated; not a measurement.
{"formula": "LiGaSnF6", "space_group": "P312", "property": "spin–orbit splittings at the band edges", "method": {"name": "r²SCAN with spin–orbit coupling", "program": "dft", "known_error": "In our tests on 11 semiconductors with no atom heavier than tellurium, r²SCAN's split-off energies were typically 5% under the measured ones (in Carrier and Wei, arXiv:cond-mat/0403409), while its gaps are usually too narrow, and its spin splittings have had only one test against measurement (Sakano et al., arXiv:1205.3005)."}, "notes": ["The bands, and so the gap, were made self-consistent with spin–orbit coupling, with no atom moved.", "Coordinates of k are in the reciprocal axes of the conventional cell.", "The remaining notes are on the crystal's structure and ground state.", "The gap of a halide in r²SCAN is typically 25 to 35% too narrow, by our tests."], "structure": {"cell": {"a": 5.148, "c": 5.148}, "sites": [["Li", "1a", 0, 0, 0], ["Ga", "1c", "1/3", "2/3", 0], ["Sn", "1f", "2/3", "1/3", 0.5], ["F", "6l", 0.043, 0.3505, 0.2082]], "relaxed_in": "r²SCAN", "starting_structure": "a calculated one from the Alexandria database"}, "values": {"r²SCAN_gap_without_the_coupling_eV": 4.34, "r²SCAN_gap_with_the_coupling_eV": 4.3, "valence_top_at": "near k = (0.66, −0.33, 0.19)", "conduction_bottom_at": "near k = (0.01, 0, 0.5)", "valence_spin_splitting_meV": 1, "conduction_spin_splitting_meV": 4, "conduction_spin_splitting_coefficient_α_eV_Å": 0.14}, "ground_state": {"method": "r²SCAN", "program": "dft", "energy_above_hull_meV_per_atom": 23, "magnetic_order": "none"}, "notes_on_the_results": {"notes": ["Without the coupling, neither edge is a threefold level that lies clear of the other bands, so no split-off energy is given.", "Spins at the valence edge: the band's two branches lie 1.0 meV apart. The edge is a valley away from the k-points at which time reversal makes them meet, so it has no linear coefficient.", "Spins at the conduction edge: the band's two branches lie 4.2 meV apart. The edge lies 0.015 Å⁻¹ from A, where time reversal makes them meet, and under 1 meV lower than the band there. Near A they part by 2αk, with a linear coefficient α of 0.14 eV Å across [0 0 1] and next to nothing along it. The spins point towards the point or away from it, in a radial pattern. Their component along any one axis makes up at most 50% of their squared length, with each direction of k weighted by its splitting squared. Rashba's pattern makes up 0% of the spins' squared length, with the same weights."]}, "run_times": {"this_property": ["r²SCAN+SOC single point with band energies (9 atoms, 96 k-points, with a search for the band edges over many further k-points): 7 s on 16 vCPUs (AMD EPYC)."]}}